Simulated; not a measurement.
{"formula": "TiO2", "space_group": "P2_1/c", "property": "point defect", "of": {"defect": "S on O's site", "site": ["O", "4e", 0.0537, 0.742, 0.5366]}, "method": {"name": "DD-RSH-CAM supercell at one k-point, with the atoms held where r²SCAN left them after a search in PBEsol, and corrected for its size", "program": "VASP 6.6.1, with our DFT code for the band gap and the permittivities, and pydefect 0.10.1 for the correction"}, "notes": ["VASP then ran DD-RSH-CAM on six of the defect's structures and on the perfect cell, with the atoms held. Those are the states that were stable in r²SCAN or might become so, and the hybrid hasn't tested any other charge. The valence-band top is the perfect cell's highest level, moved by r²SCAN's step from its k-point to the true top, and the gap of 4.5 eV is DD-RSH-CAM's by our DFT code. DD-RSH-CAM's share of exact exchange falls from 100% at short range to 14% at long range, which is the inverse of the crystal's electronic permittivity, and is half way between at 0.3 Å. Where a band edge is made of d levels whose shell isn't full, DD-RSH-CAM's gap can be far too wide: by 1 to 3 eV in the monoxides from MnO to NiO (Liu et al., 2020, J. Phys.: Condens. Matter 32, 015502). In our tests it is 0.7 eV too wide in TiO₂, whose shell is empty, and in LiCoO₂, whose cobalt has no moment, it is 6.5 eV where HSE06 gives 4.2.", "No charge more positive than +4 was calculated, though it may reach one, so a level may be missing. An electron that might trap itself beside it wasn't sought. Only the nearest neighbours are listed, so longer bonds may be left out.", "The remaining notes are on the crystal's structure and ground state.", "The gap in r²SCAN is typically 20 to 30% too narrow, by our tests."], "caution": "Some of these results are doubtful; see the notes after them.", "structure": {"cell": {"a": 4.804, "b": 4.866, "c": 5.04, "beta": 99.87}, "sites": [["Ti", "4e", 0.223, 0.0545, 0.2855], ["O", "4e", 0.0537, 0.742, 0.5366], ["O", "4e", 0.4365, 0.1777, 0.6477]], "relaxed_in": "r²SCAN", "starting_structure": "a calculated one from the Materials Project"}, "values": {"host_band_gap_eV": 4.47, "stable_charges": null, "transition_levels": [{"charges": "+4/0", "above_valence_band_eV": null, "below_conduction_band_eV": null}]}, "ground_state": {"method": "r²SCAN", "program": "our DFT code", "energy_above_hull_meV_per_atom": 41, "magnetic_order": "none"}, "notes_on_the_results": {"notes": ["Charges from +4 to −2 were calculated, in a supercell of 96 atoms whose images lie 10.1 Å apart. There, at one mean-value k-point, away from Γ, VASP relaxed 24 defect structures with PBEsol, and then, with r²SCAN, the best at each charge that the defect held. A relaxation stops, often at its first step in the second functional, once it is predicted to gain under 4 meV more in the first or 8 meV in the second, and that gain is counted. One that runs out of steps may have up to 50 meV left. The size correction (after Kumagai and Oba) uses a static permittivity of 21 to 30 by axis. Of two sites it is on the one that is lowest at a charge of 0, by 0.14 eV in PBEsol. Its other charges were started only there, and on another site its levels may differ.", "As the Fermi level rises through the gap, the defect's charge seems to go from +4 to 0. (+4/0) isn't settled: at a charge of +3, its electron might trap itself in so polar a crystal, and no distortion that would trap it was calculated. Whatever that state's energy, the charges +4 and +2 cross 3.06 eV above the valence-band top and 1.41 eV below the conduction-band bottom. The charge of 0 may not be stable at all, since the state at a charge of +3 may lie lower. No negative state was found to be stable in the gap.", "Counting from the valence-band top, the study from r²SCAN's energies, in HSE06's gap of 3.8 eV, has (+4/0) unsettled at 2.09 eV.", "At a charge of 0, it has 4 Ti at 2.24 to 2.32 Å and 7 O at 2.54 to 2.71 Å, where O had 4 Ti at 1.99 to 2.22 Å and 7 O at 2.41 to 2.79 Å. At a charge of +4, it has 2 O at 1.56 to 1.61 Å, where O had 4 Ti at 1.99 to 2.22 Å and 2 O at 2.42 Å (of which 4 Ti are now 2.43 to 3.22 Å away and 1 O is now 3.04 Å away), and lies 1.4 Å off the site, and one Ti atom has moved 1.5 Å away from the defect's site.", "At a charge of +4, DD-RSH-CAM leaves a force of 1.2 eV/Å, net of any in the perfect cell, on an atom, so that state might gain up to some tenths of an eV by relaxing.", "These further numbers aren't settled. By DD-RSH-CAM's own states, at +4, +3, +2, +1 and 0, (+4/0) lies 1.85 eV below the conduction-band bottom, and (+4/+3) lies 0.59 eV inside the conduction band.", "The remaining notes are on the crystal's structure and ground state.", "The crystal lies 41 meV per atom above another structure of this formula, a measured one (COD 7206075) in space group I4_1/amd.", "Another structure of this formula, a measured one (COD 9001681) in space group P4_2/mnm, lies 27 meV per atom below the crystal."], "on_the_method": {"known_error": "This sort of defect wasn't checked systematically, but donors' levels deeper than 0.1 eV were 0.4 eV from measured ones on average, and anion vacancies' 0.2 eV."}}, "run_times": {"this_property": ["Our DFT code, r²SCAN DFPT permittivity and Born charges with their ground state (12 atoms, 126 k-points, further k-points of its own for the field's response): 10 s on 16 vCPUs (AMD EPYC).", "Our DFT code, RPA@r²SCAN dielectric matrix at one q-point with its ground state (12 atoms, 4 k-points, 1,042 empty bands, 150 eV screening cutoff): 9 s on 16 vCPUs (AMD EPYC).", "Our DFT code, DD-RSH-CAM single point (12 atoms, 90 k-points): 45 s on 16 vCPUs (AMD EPYC).", "Our DFT code, DD-RSH-CAM's screened stand-in single point with band energies (12 atoms, 90 k-points, bands at 5 k-points): 84 s on 16 vCPUs (AMD EPYC).", "Our DFT code, r²SCAN single point (12 atoms, 90 k-points): 7 s on 4 vCPUs (AMD EPYC).", "Our DFT code, HSE06 single point with band energies (12 atoms, 90 k-points, bands at 5 k-points): 59 s on 16 vCPUs (AMD EPYC).", "Our DFT code, r²SCAN single point with band energies (12 atoms, 160 k-points, bands at 4 k-points): 10 s on 4 vCPUs (AMD EPYC).", "Our DFT code, r²SCAN DFPT Γ-point phonons, permittivity and Born charges with their ground state (12 atoms, 126 k-points, further k-points of its own for the field's response): 22 s on 16 vCPUs (AMD EPYC).", "pydefect, finite-size charge corrections, 35 runs: 2 to 9 s each on 4 vCPUs, summing to 1.9 min.", "Its runs, timed or not, include those on the perfect crystal, and the semilocal search for the defect's structures."]}}